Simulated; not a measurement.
{"formula": "LiAlPo2", "space_group": "I-42d", "property": "effective masses", "method": {"name": "r²SCAN+rVV10 without spin–orbit coupling or phonons, as the bare bands' conductivity masses, averaged over each edge's carriers at 300 K", "program": "The DFT code and BoltzTraP2 26.3.1", "known_error": "Without spin–orbit coupling, masses in compounds of Tl, Pb, Bi, Po or At can be far off, and in our tests on two lead chalcogenides were about four times the measured ones or more."}, "notes": ["A carrier's mass is the harmonic mean over directions.", "The distance to the next band is the least at one k-point, among the states within 0.1 eV of the edge.", "Spin–orbit coupling on its heavy atoms can change the masses markedly.", "The remaining notes are on the crystal's structure and ground state.", "Nearly all the compounds of Po from which the hull is built are copies of like elements' compounds, so a missing competing phase is likelier than usual.", "Without spin–orbit coupling, the gap in r²SCAN+rVV10 of a compound of Pb, Bi or Po can be far wider than the real one, as it is in PbTe and Bi₂Te₃.", "With spin–orbit coupling a gap in r²SCAN+rVV10 is usually too narrow, so it needn't be nearer the real one than the gap without."], "values": {"electron_mass_mₑ": 0.16, "electron_density_of_states_mass_mₑ": 0.15, "effective_density_of_conduction_states_at_300_K_per_cm3": 1.5e+18, "conduction_bottom_at": "Γ", "distance_to_the_next_conduction_band_eV": 0.43, "hole_mass_mₑ": 0.54, "hole_masses_by_direction_mₑ": {"in the ab plane": 0.68, "along c": 0.38}, "hole_density_of_states_mass_mₑ": 0.55, "effective_density_of_valence_states_at_300_K_per_cm3": 1e+19, "valence_top_at": "Γ", "distance_to_the_next_valence_band_eV": 0.13}, "structure": {"cell": {"a": 6.551, "c": 12.133}, "sites": [["Li", "4a", 0, 0, 0], ["Al", "4b", 0, 0, 0.5], ["Po", "8d", 0.2629, 0.25, 0.125]], "relaxed_in": "r²SCAN+rVV10", "starting_structure": "a guess, made by putting other elements into another crystal's structure, with its cell estimated from like compounds, by learned potentials and a fit to DFT's volumes"}, "ground_state": {"method": "r²SCAN+rVV10", "program": "dft", "energy_above_hull_meV_per_atom": 0, "magnetic_order": "none"}, "run_times": {"this_property": ["r²SCAN+rVV10 single point with band energies (8 atoms, 32 k-points, bands at 27 k-points): 33 s on 4 vCPUs (Intel Xeon).", "r²SCAN+rVV10 single point with band energies, 5 runs (8 atoms, 32 k-points): from 30 s (bands at 125 k-points) to 77 s (bands at 320 k-points) on 16 vCPUs (Intel Xeon), summing to 3.8 min.", "BoltzTraP2, band interpolation and Boltzmann transport (8 atoms, 5 bands, 565 irreducible k-points): 15 s on 4 vCPUs (AMD EPYC).", "Together these used 64 vCPU-minutes."]}}